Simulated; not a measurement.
{"formula": "Zn5Ga4Al2", "space_group": "C2/m", "property": "Bader charges", "method": {"name": "r²SCAN, with Bader's analysis of the density", "program": "our DFT code", "known_error": "In our tests on over 100 crystals, our DFT code's and VASP's mean charges of an element differed by 0.01 e in the median, and by about 0.3 e at most, in perchlorates, where our DFT code's match a calculation with all the electrons."}, "notes": ["Sites are numbered by element in the order of the structure's list, and are given only where an element's atoms differ by 0.05 e or more.", "A Bader charge is not an oxidation state: in a salt it's usually smaller, and in an alloy it also counts how the atoms share the space.", "Our own script averages the atoms' charges, and gives any maximum of the density on a bond between two like atoms of a non-metal or metalloid to those atoms.", "Electrons between the atoms, as in an electride, count as an atom's unless the density has a maximum there."], "values": {"mean_charges_e": {"Zn": -0.13, "Ga": -0.18, "Al": 0.68}, "charges_of_unlike_sites_e": {"Zn1": 0.03, "Zn2": -0.19, "Zn3": -0.15, "Ga1": -0.11, "Ga2": -0.25}, "mean_basin_volumes_Å3": {"Zn": 15.5, "Ga": 19.0, "Al": 13.2}}, "structure": {"cell": {"a": 21.301, "b": 2.728, "c": 6.216, "beta": 93.47}, "sites": [["Zn", "2a", 0, 0, 0], ["Zn", "4i", 0.2724, 0, 0.6704], ["Zn", "4i", 0.3043, 0, 0.0817], ["Ga", "4i", 0.396, 0, 0.8199], ["Ga", "4i", 0.4614, 0, 0.3373], ["Al", "4i", 0.1434, 0, 0.5691]], "relaxed_in": "r²SCAN", "starting_structure": "a calculated one from the Alexandria database"}, "ground_state": {"method": "r²SCAN", "program": "our DFT code", "energy_above_hull_meV_per_atom": 57, "magnetic_order": "none"}, "run_times": {"this_property": ["Our DFT code, r²SCAN single point with Bader charges (11 atoms, 560 k-points): 16 s on 16 vCPUs (AMD EPYC)."]}}